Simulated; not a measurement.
{"film": "RuSi", "face": "CsCl-type RuSi(110)", "precursor": "RuF5", "co_reactants": ["SiH3N(CH3)2"], "about": "A calculated cycle of thermal atomic layer deposition (ALD), in growth on one face of the film itself, so it says nothing of nucleation on another material. Its values are calculated, and use a measurement only where they say so. The precursor and the process may never have been tried, and volatility wasn't calculated. * marks an adsorbed species, (g) a gas and (s) a solid. Formulas show which atoms are joined, and no multiple bonds.", "caveat": "In rev-vdW-DF2's tests of this slab with Cl, CO and an adatom, a finer k-mesh than the energies' moved an energy of adsorption by up to 0.03 eV (1.5%), a wider cell (where the site was the same) by 0.02 eV (1.1%), and more held layers by 0.04 eV (2.2%), where the percentages are of those energies' mean size. The film is taken to be this form of the crystal, though it may grow in another, or be amorphous.", "series": ["Thermal ALD on CsCl-type RuSi(110) with SiH3N(CH3)2, in which the metal's precursor changes", "Thermal ALD on CsCl-type RuSi(110) from RuF5, in which the co-reactant changes", "Thermal ALD from RuF5 and SiH3N(CH3)2, in which the film or its face changes"], "conditions": "RuF5 at 10 Pa for 2 s, then SiH3N(CH3)2 at 100 Pa for 10 s, each followed by 5 s in vacuum. Single RuF5 units are in equilibrium with larger molecules, which are taken to land as such units with no barrier. ", "method": {"slab": "The slab was cut from the crystal at rev-vdW-DF2's lattice (a = 2.931 Å), and is 6.3 Å thick, with its lowest 50% of atoms held and Ru and Si outermost. In rev-vdW-DF2 it had the lowest surface energy of 8 endings of 5 low-index faces that aren't polar, each in its smallest cell, at chemical potentials midway between those of the film's equilibria with its two neighbouring solids.", "dft": "Plane-wave PAW DFT in our DFT code. Each adsorbed fragment and each step was calculated alone on a slab about 11 to 14 Å wide. Learned potentials proposed poses and paths, and rev-vdW-DF2 gave the structures and the adsorbates' harmonic vibrations. r²SCAN+rVV10, optB88-vdW and RPBE are single points on those. optB88-vdW is close kin to rev-vdW-DF2, so their agreement shows little. RPBE has no dispersion, and can leave a molecule unbound on those structures, which acts as a false barrier to its landing, so its kinetics means little for bulky precursors.", "network": "The steps were listed by rule: the loss of each ligand, the scissions of small fragments, chosen transfers of H and of ligands, and the ways to volatile products. A step outside that list may be faster. A metal complex or silane that any of our cycles doses is taken only in the pose in which it lands, even where a step makes it on the face. Some have a form that is lower by 0.2 to about 2 eV, so such a step can be far too slow. A larger ligand breaks down only by the one or two routes that a rough search with the learned potential PET-MAD found easiest, and takes H in one order. That choice matters: for one Ru precursor, adding other cycles' carbon fragments cut the growth 7 to 600 times, and the precursor's own deposition thousands of times.", "rates": "Harmonic transition-state theory, on the adsorbates' own modes less a saddle's lowest, with those under 50 cm⁻¹ raised to that, and ideal gases with their full entropy. There's no tunnelling, and equivalent paths count once. Diffusion and a molecule's landing in its adsorbed state are assumed to have no barrier. An atom joins or leaves a solid, with no barrier, as a bare adatom. On a flat face a lone one usually lies well above the solid, so the last ligand may leave more easily at a real step or island. A metal atom can also do so with one of the face's O, as at a kink, and in a further run with one halogen. Either can give etching, which may or may not be real. Where DFT's layers of a compound film's own elements, or of Al or Zn, gather into islands, atoms also pass straight between those and the solids, which can speed etching as well as growth, though a step's values are a lone adatom's. Other atoms first have to leave theirs.", "simulation": "Our own mean-field rate equations, with 15 sites a nm² and nothing fitted to measurements, ran from the clean face for up to 100 cycles. Residues can go on building up for thousands, so even a growth that isn't marked as still changing may later fall, or stop. By-products never return, one with a metal, Si or B but no C or H leaves no faster than its vapour pressure in that functional allows (where it isn't also a reactant, and the calculated solids and 100 Pa of O2 can make it up; RPBE's is often many powers of ten above the others', and can give false etching), and the face keeps its structure. In a cycle, residues stay on top and block the face, and a solid that their chemical potentials favour is only noted. The precursor was also run by itself, on the steps that all its cycles on this face share, and once more with its metal's carbides, nitrides, oxides and phosphides free to grow and one atomic layer of the film within reach. Any carbon of its own can also become graphite, with no barrier, in a third such run, and in no other. In those three its own O, and its N except on a nitride, are crowded as its other fragments are. No other solid has a surface of its own, so the model can miss the growth of an oxide that ends a real window. The cycles ended sooner only where they repeated exactly, or were very slow to integrate. Any others are marked as still changing if their deposit varied by over 5% plus 0.005 atoms a nm² in the last 30, unless they swing. A swing's mean can depend on the time steps. The metal and each calculated compound of the film's two elements can grow, with no barrier to nucleation or to mixing, though a bare metal atom reaches a compound only through its pure solid, and one atomic layer of the earlier film can react in each cycle, or in the whole of a reactant's run by itself. Many windows rest on that depth. Si or B that nothing takes up stays adsorbed, so its dose limits itself by assumption. Bare foreign adatoms that are under 1e-20 a site name no solid, unless the face also holds islands of them, or bare carbon chains. A gas whose solids weren't calculated is assumed to have another halide's vapour pressure: RuF3 takes RhF3's and RuF4 takes RhF4's. In rev-vdW-DF2 at 300 °C, 37 pairs of one metal's like chlorides, bromides and iodides, of which at least one was under 100 Pa, differed by a mean 0.8 powers of ten (6% of the free energy of vaporisation), and Mo's and Rh's fluorides by up to 4.", "crowding": "A fragment's binding weakens as in DFT's layers of it, or of one with the same two or more atoms other than H, and steeply beyond the densest, which a small cell can make too sharp for a large ligand. Any other, and NH3, is raised by the layer's spreading pressure times its van der Waals footprint, and if it's volatile by at most its binding. Any attraction in DFT's layers is left out, unless single atoms gather into islands. A gas with a calculated vapour pressure counts as volatile above 1e-4 Pa, a sharp switch that can itself start or stop the growth. Only this cycle's own layers lend their curves, so another cycle on this face may crowd the same fragment differently. A molecule that may lie on top of the layer takes almost no room, so one that evaporates slowly can pile up past a layer. A metal complex's saddle is raised as its reactants are, and any other by the mean of its two sides. There are no hydrogen bonds between unlike species, so NH3 and H2O are hindered too much. In 5678 of our rev-vdW-DF2 calculations of a fragment or a saddle in a layer of another, made after this rule was chosen, the mean rise was 0.52 eV, and 0.80 eV by this rule, whose mean error was 0.50 eV (77% of the rises' mean size). 40% of those layers were of O, CO, Cl or F, and 75% on pure metals. A full layer can jam, since a step's products need their whole size in it, which can give a false lack of growth. Growth can be very sensitive to those sizes: making one residue 7% smaller cut one cycle's a hundredfold, and giving fragments that differ only in H their own sizes, in place of one, moved some onsets by over 200 K, in several functionals alike. The model also assumes that H crowds only H, that bare metal atoms crowd only each other, that a co-reactant's own O, N, halogen, Si, B, Al or Zn species crowd only each other (but for O beside a halide or oxide precursor), and that all the rest crowd each other. In DFT's layers those groups do crowd each other. The assumption stands in for a real layer's defects and for reactions on top of it, so the groups' amounts can add up to more than a real face holds. One further run has a single group. Where a layer was calculated in two cells, and its lone fragment binds more strongly in the wider one than in the narrower, that gain is left out, as is any smaller repulsion."}, "checks_against_measurements": ["This model missed our pass mark against published processes (70% of each outcome right, and temperatures within 50 K, better than guessing their median and 75% in order). So did an earlier version, whose cases guided its changes. It ran at its own doses, on flat faces, and is fitted to no case, but wasn't built blind to any. Growth counted, self-limited or not, at any temperature that the paper tried, unless one foreign solid stayed favoured. The figures are rev-vdW-DF2's. Its new cases are too few for a pass. Of 6 processes that grew the metal, it grew it in 3, but all of those are just old cases with one more dose. In 6 that grew an oxide or a nitride, it grew no metal, but nothing else either. For 7 precursors, its temperatures of decomposition were a mean 219 K from the published ones (42% of the absolute temperature; +162 K with its sign), or 120 K (23%; +40 K) if their carbon can become graphite, against 85 K for guessing their median. Many of the published ones are only upper bounds, and one is disputed. On the old cases, which are no test of the changes, it grew the metal in 19 of the 24 that did (RPBE in 4, and rev-vdW-DF2 in 2 if every adsorbate crowds every other), and wrongly in 3 of the 11 that didn't. It was off by 78 K (16%; +58 K) in 18 lowest reported temperatures of growth, against 47 K for guessing, and by 267 K (50%; +255 K) in 8 of decomposition, or 126 K (24%; +37 K) with graphite, against 86 K. Temperatures outside 50 to 650 °C count as those ends, and without graphite 9 of the 15 precursors didn't decompose below 650 °C. Most of the processes that grew the metal burn the ligands of Ru, Rh or Ir, and none confirms the model's growth from a chloride, or of a silicide or an aluminide.", "Against the tabulated enthalpies of 26 whole reactions of 12 precursors (halides, carbonyls and RuO₄), for each molecule of precursor, the mean absolute error was 1.57 eV (47% of the mean size) in rev-vdW-DF2, 1.59 (47%) in r²SCAN+rVV10, 1.94 (57%) in optB88-vdW and 1.76 (52%) in RPBE. Every one was too far uphill in every method, so the methods' spread doesn't show this error. VASP repeated three of them in all but RPBE, and was a further 0.05 to 0.36 eV uphill (2% to 13% of the error). In rev-vdW-DF2, 93 differences between them of over 0.3 eV (5.1 on average) were 15% off, and 95% had the right sign. So rev-vdW-DF2 missed our pass mark (0.5 eV and 15%). For 3 that burn two precursors' ligands, the mean absolute error was 5.53 eV (8.9% of the mean size) in rev-vdW-DF2, 4.46 (7.1%) in r²SCAN+rVV10, 5.67 (9.1%) in optB88-vdW and 4.88 (7.8%) in RPBE. So rev-vdW-DF2 missed our pass mark (the same).", "Against 15 barriers of small molecules on Ru, Rh, Ir and NiAl, derived from measurements (three are those of functionals that match molecular beams, one of them RPBE), the mean absolute error was 0.41 eV (46% of the mean size) in rev-vdW-DF2, 0.50 (55%) in r²SCAN+rVV10, 0.35 (39%) in optB88-vdW and 0.16 (18%) in RPBE. On average rev-vdW-DF2 put the 7 from the gas 0.56 eV (77%) too low, the 5 splittings on the surface 0.29 eV (31%) too low and the 3 recombinations 0.28 eV (22%) too high. In rev-vdW-DF2, 29 differences between them of over 0.2 eV (0.87 on average) were 58% off, and 86% had the right sign. So rev-vdW-DF2 missed our pass mark (0.2 eV and 25%, with differences under 50% off and 85% right in sign). RPBE met it. Trends between faces are barely tested. No measured case had a halogen, a precursor or a large ligand, or was on Mo or a silicide.", "Against 9 binding energies of H, O and small molecules on Ru, Rh and Ir, derived from measurements, the mean absolute error was 0.33 eV (29% of the mean size) in rev-vdW-DF2, 0.49 (43%) in r²SCAN+rVV10, 0.33 (29%) in optB88-vdW and 0.29 (25%) in RPBE. In rev-vdW-DF2, all of them were too strong. RPBE's error is mostly that of NH₃ and two alkanes, which it binds too weakly or not at all. In rev-vdW-DF2, 7 differences between them of over 0.2 eV (0.61 on average) were 25% off, and 100% had the right sign. So rev-vdW-DF2 missed our pass mark (0.2 eV and 25%, with differences under 50% off and 85% right in sign). Trends between faces are barely tested. No measured case had a halogen, a precursor or a large ligand, or was on Mo or a compound."], "this_network": {"fragments": 73, "steps": {"with a saddle": 112, "with no saddle on their lowest proposed path": 1, "with an estimated top": 2, "dropped, since a fragment of theirs falls apart by itself": 1, "left out for want of a value": 1}, "layers": 17, "left_out": ["RuF5* + H* → RuF4* + HF*"]}, "how_steps_are_given": "All are for the bare face, and count from reactants that lie apart, so crowding changes them. A rate is the constant times each reactant's coverage, and a landing's is for one site at its dose's pressure. The lists of fastest steps rank only scissions, chosen transfers and desorption, and not additions or most other reverse steps, which may be faster.", "cycle": {"simulation": "rev-vdW-DF2's at 225 °C", "outcome": "self-limited growth, off the film's composition, with solid C favoured; a dose converts or removes nearly all of the main solid within reach, so the amounts may depend on that assumed depth", "its last cycle's balance for each Ru atom, to two figures, without traces but with side reactions, which an endless supply of gas can make huge": "3.9 [RuF5]2(g) + 0.2 RuF5(g) + 4.7 SiH3N(CH3)2(g) → 0.5 Ru2Si3(s) + 7 RuF4(g) + 2.7 SiF4(g) + 0.12 SiHF3(g) + 4.3 CH3NCH2(g) + 0.2 SiH2F2(g) + 0.2 SiF2(g) + 0.18 C2H2(g) + 0.37 HCN(g) + 9.8 H2(g)", "doubt": "For its gases to leave at 225 °C, the model's crowding has to weaken their binding: RuF4's by at least 1.7 eV. On a real face they may stay, or react in another way.", "route": "One closed route along that cycle's net flows, for one unit of Ru2Si3. Others run beside it, so its net reaction needn't be the balance.", "net": {"reaction": "[RuF5]2(g) + 11/2 SiH3N(CH3)2(g) → Ru2Si3(s) + 5/2 SiF4(g) + 11/2 CH3NCH2(g) + 11 H2(g)", "electronic energy, and free energy at 200, 300 and 400 °C with each gas at 1 bar, in eV": {"rev-vdW-DF2": [-15.26, -23.69, -25.17, -26.67], "r²SCAN+rVV10": [-14.44, -22.87, -24.35, -25.85], "optB88-vdW": [-14.53, -22.96, -24.44, -25.94], "RPBE": [-15.11, -23.54, -25.02, -26.52]}, "by_other_methods": {"about": "Enthalpy at 298 K, partly from measurement. The gases and the solid's free atoms are in each method, in Gaussians, with rev-vdW-DF2's vibrations. It has no spin–orbit coupling, whose lowering of a heavy atom would put deposition further downhill. No rate or simulation uses it. Against the tabulated enthalpies of 12 reductions of gaseous halides and oxides by H₂, the mean absolute error was 0.46 eV (20% of the mean size) in ωB97M-V, 0.55 (23%) in ωB97M(2) and 0.35 (15%) in CCSD(T). So ωB97M-V missed our pass mark (0.5 eV and 15%). On the 26 reactions by which the slabs' methods were checked, the mean absolute error was 0.72 eV (21% of the mean size) in ωB97M-V, 0.85 (25%) in ωB97M(2) and 0.32 (9.4%) in CCSD(T). On the 3 that burn ligands, the mean absolute error was 1.68 eV (2.7% of the mean size) in ωB97M-V, 1.68 (2.7%) in ωB97M(2) and 0.32 (2.1%) in CCSD(T) (on the 1 that gave a value). No scored case had Rh or Ir.", "enthalpy_at_25_°C_eV": {"ωB97M-V": -18.73, "ωB97M(2)": -18.13}}}, "doses": [{"dose": "RuF5", "sum": "[RuF5]2(g) + 5/2 Si* → 2 Ru(s) + 5/2 SiF4(g)", "steps": [{"step": "[RuF5]2(g) → 2 RuF5*", "rev-vdW-DF2": [-6.46, 0.0, 3.6, 3.3, 1.7], "r²SCAN+rVV10": [-6.91, 0.0, 3.6, 3.6, 3.3], "optB88-vdW": [-7.44, 0.0, 3.6, 3.4, 2.2], "RPBE": [-5.09, 0.0, 0.9, -1.3, -2.8]}, {"step": "RuF5* → RuF4* + F*", "times": "2", "rev-vdW-DF2": [-0.75, 0.56, 4.6, 5.6, 6.4], "r²SCAN+rVV10": [-0.25, 0.78, 2.2, 3.6, 4.7], "optB88-vdW": [-0.79, 0.89, 1.0, 2.7, 3.8], "RPBE": [-0.36, 0.99, -0.1, 1.8], "bonds_at_the_saddle": "Ru–F 2.70 Å", "log10_prefactor": 10.5}, {"step": "RuF4* → RuF3* + F*", "times": "2", "rev-vdW-DF2": [-0.65, 0.68, 6.3, 7.6, 8.5], "r²SCAN+rVV10": [-0.85, 0.4, 9.3, 10.0, 10.6], "optB88-vdW": [-0.42, 0.92, 3.8, 5.5, 6.7], "RPBE": [-0.82, 0.66, 6.6, 7.8, 8.7], "bonds_at_the_saddle": "Ru–F 2.73 Å", "log10_prefactor": 13.6}, {"step": "RuF3* → RuF2* + F*", "times": "2", "rev-vdW-DF2": [-0.41, 0.28, 10.5, 11.0, 11.3], "r²SCAN+rVV10": [-0.35, 0.47, 8.5, 9.3, 9.9], "optB88-vdW": [-0.52, 0.22, 11.1, 11.5, 11.8], "RPBE": [-0.44, 0.18, 11.6, 11.9, 12.1], "bonds_at_the_saddle": "Ru–F 2.77 Å", "log10_prefactor": 13.4}, {"step": "RuF2* → RuF* + F*", "times": "2", "rev-vdW-DF2": [-0.79, 0.35, 9.6, 10.3, 10.7], "r²SCAN+rVV10": [-0.63, 0.55, 7.5, 8.6, 9.3], "optB88-vdW": [-0.89, 0.36, 9.5, 10.2, 10.7], "RPBE": [-1.04, 0.21, 11.2, 11.5, 11.8], "bonds_at_the_saddle": "Ru–F 3.04 Å", "log10_prefactor": 13.4}, {"step": "RuF* → Ru* + F*", "times": "2", "rev-vdW-DF2": [0.17, 0.77, 4.2, 5.6, 6.6], "r²SCAN+rVV10": [0.04, 0.81, 3.7, 5.2, 6.3], "optB88-vdW": [0.02, 0.7, 4.9, 6.2, 7.1], "RPBE": [0.15, 0.85, 3.3, 4.9, 6.0], "bonds_at_the_saddle": "Ru–F 2.03 Å", "log10_prefactor": 12.4}, {"step": "Si* + F* → SiF*", "times": "5/2", "rev-vdW-DF2": [-0.93, 0.11, 11.2, 11.4, 11.6], "r²SCAN+rVV10": [-1.11, 0.18, 10.4, 10.8, 11.0], "optB88-vdW": [-0.78, 0.16, 10.7, 11.0, 11.2], "RPBE": [-0.97, 0.18, 10.5, 10.8, 11.0], "bonds_at_the_saddle": "F–Si 2.13 Å", "log10_prefactor": 12.4}, {"step": "SiF* + F* → SiF2*", "times": "5/2", "note": "Its lowest proposed path only rose, with no saddle, so the barrier is a lower bound for that path.", "rev-vdW-DF2": [-0.8, 0.05, 11.6, 11.7, 11.8], "r²SCAN+rVV10": [-0.88, 0.06, 11.6, 11.7, 11.8], "optB88-vdW": [-0.72, 0.07, 11.4, 11.6, 11.7], "RPBE": [-0.76, 0.12, 10.9, 11.1, 11.3], "log10_prefactor": 12.2}, {"step": "SiF2* + F* → SiF3*", "times": "5/2", "rev-vdW-DF2": [-0.6, 0.28, 9.6, 10.2, 10.5], "r²SCAN+rVV10": [-0.76, 0.3, 9.5, 10.1, 10.5], "optB88-vdW": [-0.55, 0.26, 9.9, 10.4, 10.7], "RPBE": [-0.62, 0.28, 9.6, 10.2, 10.5], "bonds_at_the_saddle": "Si–F 3.03 Å", "log10_prefactor": 12.7}, {"step": "SiF3* + F* → SiF4*", "times": "5/2", "note": "Its top is the highest of several saddles.", "rev-vdW-DF2": [0.3, 1.17, -0.1, 2.0, 3.6], "r²SCAN+rVV10": [0.22, 1.16, 0.0, 2.2, 3.7], "optB88-vdW": [0.38, 1.27, -1.2, 1.1, 2.8], "RPBE": [0.06, 1.37, -2.2, 0.3, 2.1], "bonds_at_the_saddle": "Si–F 2.13 Å", "log10_prefactor": 12.3}, {"step": "SiF4* → SiF4(g)", "times": "5/2", "rev-vdW-DF2": [0.2, 0.2, 13.0, 13.1, 13.1], "r²SCAN+rVV10": [0.27, 0.27, 12.4, 12.7, 12.9], "optB88-vdW": [0.28, 0.28, 12.3, 12.7, 12.9], "RPBE": [-0.1, 0.0, 13.0, 13.1, 13.1], "log10_prefactor": 14.9}, {"step": "Ru* → Ru(s)", "times": "2", "reaction_energy_eV": {"rev-vdW-DF2": -1.86, "r²SCAN+rVV10": -1.65, "optB88-vdW": -1.77, "RPBE": -1.63}}]}, {"dose": "SiH3N(CH3)2", "sum": "2 Ru(s) + 11/2 SiH3N(CH3)2(g) → Ru2Si3(s) + 11/2 CH3NCH2(g) + 11 H2(g) + 5/2 Si*", "steps": [{"step": "SiH3N(CH3)2(g) → SiH3N(CH3)2*", "times": "11/2", "rev-vdW-DF2": [-2.11, 0.0, 5.0, 4.9, 4.9], "r²SCAN+rVV10": [-2.32, 0.0, 5.0, 4.9, 4.9], "optB88-vdW": [-1.94, 0.0, 5.0, 4.9, 4.9], "RPBE": [-0.89, 0.0, 5.0, 4.9, 4.9]}, {"step": "SiH3N(CH3)2* → SiH2N(CH3)2* + H*, with no saddle by assumption", "times": "11/2", "note": "Many starts of SiH3N(CH3)2* fell apart as they relaxed on the learned potential PET-MAD, so the simulation lets it split and rejoin with no saddle, beside any path that has one. DFT didn't test that.", "reaction_energy_eV": {"rev-vdW-DF2": -0.07, "r²SCAN+rVV10": -0.03, "optB88-vdW": -0.1, "RPBE": -0.06}}, {"step": "SiH2N(CH3)2* → SiHN(CH3)2* + H*", "times": "11/2", "rev-vdW-DF2": [0.17, 0.48, 9.1, 9.9, 10.5], "r²SCAN+rVV10": [0.23, 0.59, 8.0, 9.0, 9.7], "optB88-vdW": [0.16, 0.49, 9.0, 9.9, 10.5], "RPBE": [0.18, 0.51, 8.8, 9.7, 10.3], "bonds_at_the_saddle": "Si–H 3.47 Å", "log10_prefactor": 14.2}, {"step": "SiHN(CH3)2* → SiN(CH3)2* + H*", "times": "11/2", "rev-vdW-DF2": [0.06, 0.4, 11.3, 11.9, 12.4], "r²SCAN+rVV10": [-0.03, 0.36, 11.7, 12.3, 12.7], "optB88-vdW": [0.17, 0.53, 9.9, 10.8, 11.4], "RPBE": [-0.24, 0.12, 13.0, 13.1, 13.1], "bonds_at_the_saddle": "Si–H 3.39 Å", "log10_prefactor": 15.4}, {"step": "SiN(CH3)2* → N(CH3)2* + Si*", "times": "11/2", "rev-vdW-DF2": [1.07, 1.23, -0.7, 1.5], "r²SCAN+rVV10": [1.25, 1.48, -3.3, -0.6, 1.3], "optB88-vdW": [1.01, 1.1, 0.7, 2.7, 4.1], "RPBE": [1.55, 1.55, -4.1, -1.2, 0.8], "bonds_at_the_saddle": "N–Si 2.65 Å", "log10_prefactor": 12.4}, {"step": "N(CH3)2* → CH3NCH2* + H*", "times": "11/2", "rev-vdW-DF2": [0.12, 0.7, 6.3, 7.4, 8.2], "r²SCAN+rVV10": [0.13, 0.69, 6.5, 7.6, 8.3], "optB88-vdW": [0.24, 0.87, 4.6, 6.0, 7.0], "RPBE": [0.3, 0.89, 4.4, 5.8, 6.9], "bonds_at_the_saddle": "C–H 1.55 Å", "log10_prefactor": 13.6}, {"step": "CH3NCH2* → CH3NCH2(g)", "times": "11/2", "rev-vdW-DF2": [1.27, 1.27, 5.5, 7.7, 9.2], "r²SCAN+rVV10": [1.37, 1.37, 4.4, 6.8, 8.4], "optB88-vdW": [1.24, 1.24, 5.9, 8.0, 9.4], "RPBE": [0.24, 0.24, 13.0, 13.1, 13.1], "log10_prefactor": 18.8}, {"step": "2/3 Ru(s) + Si* → 1/3 Ru2Si3(s)", "times": "3", "reaction_energy_eV": {"rev-vdW-DF2": -1.12, "r²SCAN+rVV10": -1.31, "optB88-vdW": -1.09, "RPBE": -1.26}}, {"step": "2 H* → H2*", "times": "11", "rev-vdW-DF2": [0.1, 0.2, 10.9, 11.2, 11.5], "r²SCAN+rVV10": [0.07, 0.17, 11.2, 11.5, 11.7], "optB88-vdW": [0.12, 0.24, 10.4, 10.8, 11.2], "RPBE": [0.05, 0.16, 11.3, 11.6, 11.8], "bonds_at_the_saddle": "H–H 1.32 Å", "log10_prefactor": 12.9}, {"step": "H2* → H2(g)", "times": "11", "rev-vdW-DF2": [0.35, 0.35, 11.5, 12.1, 12.4], "r²SCAN+rVV10": [0.48, 0.48, 10.1, 10.9, 11.4], "optB88-vdW": [0.26, 0.26, 12.5, 12.8, 13.1], "RPBE": [0.13, 0.13, 13.0, 13.1, 13.1], "log10_prefactor": 15.1}]}]}, "competing_reactions": {"fastest_steps_of_each_reactant_and_ligand": {"RuF5*": [{"step": "RuF5* → RuF4* + F*", "values": "as above"}, {"step": "RuF5* + Si* → RuF4* + SiF*", "rev-vdW-DF2": [-1.68, 0.61, 3.2, 4.3, 5.1], "r²SCAN+rVV10": [-1.36, 0.8, 1.0, 2.6, 3.6], "optB88-vdW": [-1.57, 0.88, 0.2, 1.9, 3.0], "RPBE": [-1.33, 1.11, -2.2, -0.1, 1.3], "bonds_at_the_saddle": "Ru–F 2.05 Å, F–Si 2.70 Å", "log10_prefactor": 9.6}, {"step": "RuF5* + SiH3* → RuF4* + SiH3F*", "note": "In DFT further bonds parted beyond its top.", "rev-vdW-DF2": [-1.38, 0.89, 0.5, 2.1, 3.2], "r²SCAN+rVV10": [-1.03, 1.19, -2.8, -0.6, 0.9], "optB88-vdW": [-1.22, 1.2, -2.9, -0.7, 0.9], "RPBE": [-0.92, 1.5, -6.1, -3.3, -1.4], "bonds_at_the_saddle": "Ru–F 1.98 Å, F–Si 2.82 Å", "log10_prefactor": 9.9}, {"step": "RuF5* → RuF5(g)", "rev-vdW-DF2": [4.15, 4.15, -27.5, -19.9, -14.7], "r²SCAN+rVV10": [4.54, 4.54, -31.6, -23.4, -17.6], "optB88-vdW": [4.68, 4.68, -33.1, -24.5, -18.6], "RPBE": [3.16, 3.16, -17.0, -11.2, -7.3], "log10_prefactor": 16.6}], "SiH3N(CH3)2*": [{"step": "SiH3N(CH3)2* → SiH2N(CH3)2* + H*, with no saddle by assumption", "values": "as above"}, {"step": "SiH3N(CH3)2* → SiH2N(CH3)2* + H*", "rev-vdW-DF2": [-0.07, 0.13, 12.0, 12.2, 12.3], "r²SCAN+rVV10": [-0.03, 0.17, 11.6, 11.9, 12.1], "optB88-vdW": [-0.1, 0.11, 12.3, 12.4, 12.5], "RPBE": [-0.06, 0.16, 11.8, 12.0, 12.1], "bonds_at_the_saddle": "Si–H 2.74 Å", "log10_prefactor": 13.4}, {"step": "SiH3N(CH3)2* → N(CH3)2* + SiH3*", "rev-vdW-DF2": [0.64, 1.11, 2.0, 4.0, 5.4], "r²SCAN+rVV10": [0.72, 1.15, 1.6, 3.6, 5.1], "optB88-vdW": [0.55, 1.02, 2.9, 4.8, 6.0], "RPBE": [0.62, 1.11, 2.0, 4.0, 5.4], "bonds_at_the_saddle": "N–Si 3.60 Å", "log10_prefactor": 13.7}, {"step": "SiH3N(CH3)2* → SiH3N(CH3)2(g)", "rev-vdW-DF2": [2.11, 2.11, 0.7, 3.4], "r²SCAN+rVV10": [2.32, 2.32, -5.4, -1.2, 1.8], "optB88-vdW": [1.94, 1.94, -1.3, 2.2, 4.6], "RPBE": [0.89, 0.89, 10.0, 11.5, 12.5], "log10_prefactor": 19.3}]}, "the_precursor_alone": {"gases_given_off_less_taken_up_per_nm2": {"RuF5(g)": -11, "SiF4(g)": 7.5, "RuF4(g)": 2.0, "[RuF5]2(g)": -0.13}, "left_on_each_nm2": {"F*": 17}, "doubt": "On a real face they may stay, or react in another way.", "one_of_its_routes": "RuF5(g) → RuF4(g) + F*", "steps": [{"step": "RuF5(g) → RuF5*", "rev-vdW-DF2": [-4.15, 0.0, 1.9, 3.3, 3.7], "r²SCAN+rVV10": [-4.54, 0.0, 0.1, 2.0, 3.2], "optB88-vdW": [-4.68, 0.0, 1.5, 3.7], "RPBE": [-3.16, 0.0, 3.8, 3.7, 3.7]}, {"step": "RuF5* → RuF4* + F*", "values": "as above"}, {"step": "RuF4* → RuF4(g)", "rev-vdW-DF2": [3.77, 3.77, -20.2, -13.4, -8.6], "r²SCAN+rVV10": [3.48, 3.48, -17.1, -10.8, -6.4], "optB88-vdW": [4.17, 4.17, -24.4, -16.8, -11.6], "RPBE": [2.31, 2.31, -4.6, -0.5, 2.4], "log10_prefactor": 19.8}]}, "by_thermodynamics": {"RuF5": {"reaction": "5/2 RuSi(s) + [RuF5]2(g) → 9/2 Ru(s) + 5/2 SiF4(g)", "electronic energy, and free energy at 200, 300 and 400 °C with each gas at 1 bar, in eV": {"rev-vdW-DF2": [-16.35, -17.28, -17.48, -17.66], "r²SCAN+rVV10": [-16.0, -16.94, -17.13, -17.31], "optB88-vdW": [-16.63, -17.57, -17.76, -17.94], "RPBE": [-15.63, -16.57, -16.76, -16.94]}}, "SiH3N(CH3)2": {"reaction": "1/2 RuSi(s) + SiH3N(CH3)2(g) → 1/4 Ru2Si3(s) + 1/4 Si3N4(s) + 1/2 H2(g) + 2 CH4(g)", "electronic energy, and free energy at 200, 300 and 400 °C with each gas at 1 bar, in eV": {"rev-vdW-DF2": [-3.24, -3.9, -4.04, -4.17], "r²SCAN+rVV10": [-3.5, -4.17, -4.3, -4.44], "optB88-vdW": [-3.28, -3.95, -4.08, -4.22], "RPBE": [-3.0, -3.67, -3.81, -3.94]}}}}, "simulated_growth": {"about": "Simulated every 25 °C. Growth is the metal's atoms a nm² in the last cycle, and counts from 0.15. That deposit may then still be changing, by tenfold or more. What one reactant deposits otherwise is named at about that share, and etching is a net loss of the metal. Such rates assume an endless supply of gas. Self-limited growth needn't be saturated, since the cycle may clear the residues that stop a reactant by itself. A window is where growth is self-limited, the metal's share of the deposit is within 9 at.% of the film's, the precursor doesn't go on depositing with its residues, and no foreign solid is named. One is named only if it's favoured at the end of every dose (in unlimited growth, of the precursor's), among the elements and the incomplete set of compounds, nearly all binary, that were calculated. The face also has to hold over one atom a nm² of each of its foreign elements, even if only in whole ligands, so a solid may be favoured within a window too. Of several, the one that gains most for each of its atoms is named, though another may be more stable. All four functionals put every checked deposition from a halide, a carbonyl or RuO4 too far uphill, by about half of its enthalpy's mean size, so a lack of growth, or etching, may be false even where they agree.", "doubt": "At 225 °C in RPBE the deposit's ratio of Si to Ru is over an eighth off 1, so some or all of it is another silicide or the metal, though it counts as RuSi. That rate is an upper bound, and the pressure can be several powers of ten off, so any etching, onset or end of growth there is unsure. Near or below the simulated amounts of F*, DFT's layers rebuild the face or react, so their saturation is unsure, and a real face may go on reacting.", "rev-vdW-DF2": {"outcomes": {"50 to 100 °C": "self-limited growth, off the film's composition, with solid C favoured", "125 °C": "self-limited growth, with solid C favoured", "150 to 650 °C": "self-limited growth, off the film's composition, with solid C favoured; a dose converts or removes nearly all of the main solid within reach, so the amounts may depend on that assumed depth"}, "°C": [100, 150, 250, 350], "Ru in a cycle": [2.6, 4.0, 8.4, 8.6, 8.9, 9.6, 16], "Si in a cycle": [0.23, 6.1, 12, 13, 13, 14, 25], "Ru from the precursor alone": [0, 0, 0, 0, 0, 0, 0]}, "r²SCAN+rVV10": {"outcomes": {"50 to 100 °C": "no growth of RuSi, with solid C favoured", "125 to 175 °C": "self-limited growth, off the film's composition, with solid C favoured", "200 to 650 °C": "self-limited growth, off the film's composition, with solid C favoured; a dose converts or removes nearly all of the main solid within reach, so the amounts may depend on that assumed depth"}, "°C": [100, 150, 250, 350], "Ru in a cycle": [0.082, 1.1, 3.5, 8.8, 8.5, 1.6], "Si in a cycle": [0, 0.11, 5.2, 13, 13, 2.4, 4.7], "Ru from the precursor alone": [0, 0, 0.011, 0, 0, 0, 0], "earlier_cycles_that_did_grow_where_the_last_doesn't,_if_ten_or_more": {"50 °C": 36}, "at_100_°C_where_the_cycles_give_no_growth": {"left_on_each_nm2": {"CH3NC*": 8.2, "SiN(CH3)2*": 4.5}, "most_limiting_step": "RuF5* → RuF4* + F*, in the dose and purge of RuF5. Its barrier on the bare face is 0.78 eV. Made ten times faster both ways, it raises the growth a few cycles later from 0.081 to 0.47, the most of 19 tried that pile up no residue."}}, "optB88-vdW": {"outcomes": {"50 °C": "no growth of RuSi", "75 °C": "self-limited growth, off the film's composition", "100 to 150 °C": "no growth of RuSi, with solid C favoured", "175 to 200 °C": "self-limited growth, off the film's composition, with solid C favoured", "225 °C": "self-limited growth, off the film's composition, with solid C favoured; a dose converts or removes nearly all of the main solid within reach, so the amounts may depend on that assumed depth", "250 to 350 °C": "no growth of RuSi, with solid C favoured; a dose converts or removes nearly all of the main solid within reach, so the amounts may depend on that assumed depth", "375 to 650 °C": "self-limited growth, off the film's composition, with solid C favoured; a dose converts or removes nearly all of the main solid within reach, so the amounts may depend on that assumed depth"}, "°C": [100, 150, 250, 350], "Ru in a cycle": [0.094, 0.062, 1.1, 0.019, 0.048, 0.13, 0.51], "Si in a cycle": [0.038, 0.093, 1.6, 0.028, 0.072, 0.19, 0.76], "Ru from the precursor alone": [0.027, 0, 0, 0, 0, 0, 0], "still_changing_in_the_last_cycle": "150 to 200 °C", "earlier_cycles_that_did_grow_where_the_last_doesn't,_if_ten_or_more": {"100 °C": 45}, "at_50_°C_where_the_cycles_give_no_growth": {"left_on_each_nm2": {"RuF5*": 4.1, "SiN(CH3)2*": 3.2, "SiF2N(CH3)2*": 0.47, "SiFN(CH3)2*": 0.37}}}, "RPBE": {"outcomes": {"50 to 100 °C": "no growth of RuSi", "125 to 200 °C": "self-limited growth, off the film's composition, with solid C favoured", "225 °C": "self-limited growth; a dose converts or removes nearly all of the main solid within reach, so the amounts may depend on that assumed depth", "250 to 425 °C": "no growth of RuSi, with solid C favoured; a dose converts or removes nearly all of the main solid within reach, so the amounts may depend on that assumed depth", "450 to 475 °C": "self-limited growth, off the film's composition, with solid C favoured; a dose converts or removes nearly all of the main solid within reach, so the amounts may depend on that assumed depth", "500 to 650 °C": "self-limited growth, off the film's composition; a dose converts or removes nearly all of the main solid within reach, so the amounts may depend on that assumed depth"}, "°C": [100, 150, 250, 350], "Ru in a cycle": [0, 1.9, 3.0, 0.028, 0, 0, 0.014], "Si in a cycle": [0, 0.0087, 1.2, 0.042, 0, 0, 0.02], "Ru from the precursor alone": [0, 0, 0, 0, 0, 0, 0], "still_changing_in_the_last_cycle": "350 to 400 °C", "at_100_°C_where_the_cycles_give_no_growth": {"left_on_each_nm2": {"RuF5*": 3.3, "SiF2N(CH3)2*": 2.0, "SiN(CH3)2*": 1.4}, "most_limiting_step": "RuF5* → RuF4* + F*, in the dose and purge of SiH3N(CH3)2. Its barrier on the bare face is 0.99 eV. Made ten times faster both ways, it raises the growth a few cycles later from 8.9e-06 to 0.44, the most of 3 tried that pile up no residue."}}, "rev-vdW-DF2, if every adsorbate crowds every other": {"50 °C": "self-limited growth, off the film's composition", "75 to 375 °C": "no growth of RuSi", "400 °C": "self-limited growth, off the film's composition, with solid C favoured; a dose converts or removes nearly all of the main solid within reach, so the amounts may depend on that assumed depth", "425 to 500 °C": "self-limited growth, off the film's composition; a dose converts or removes nearly all of the main solid within reach, so the amounts may depend on that assumed depth", "525 to 650 °C": "no growth of RuSi"}, "rev-vdW-DF2, if a metal atom can join or leave the film with one halogen, as at a kink": {"50 to 100 °C": "self-limited growth, off the film's composition, with solid C favoured", "125 °C": "self-limited growth, with solid C favoured", "150 to 650 °C": "self-limited growth, off the film's composition, with solid C favoured; a dose converts or removes nearly all of the main solid within reach, so the amounts may depend on that assumed depth"}}, "one_simulated_cycle": {"about": "Cycle 36 of rev-vdW-DF2's simulation at 225 °C, on each nm². Only the largest amounts are given.", "doses": [{"dose": "RuF5", "gases_given_off_less_taken_up": {"RuF4(g)": 58, "[RuF5]2(g)": -32, "SiF4(g)": 22, "RuF5(g)": -1.6, "C2H2(g)": 1.4, "SiF2(g)": 0.92, "HCN(g)": 0.049}, "left_after_its_purge": {"F*": 7.7, "CH3NC*": 3.4, "CHC*": 0.71, "CH2C*": 0.17, "C2*": 0.088}, "change_in_solids": {"Ru(s)": 14, "Ru2Si3(s)": -3.0}}, {"dose": "SiH3N(CH3)2", "gases_given_off_less_taken_up": {"H2(g)": 81, "SiH3N(CH3)2(g)": -39, "CH3NCH2(g)": 36, "HCN(g)": 3.0, "SiH2F2(g)": 1.6, "SiHF3(g)": 0.95, "SiF2(g)": 0.77}, "left_after_its_purge": {"Si*": 14, "CH3NC*": 3.4, "CH2C*": 1.6, "CHC*": 0.69}, "change_in_solids": {"Ru(s)": -14, "Ru2Si3(s)": 7.1}}]}, "simulated_window_up_to_400_°C": {"rev-vdW-DF2": "none", "r²SCAN+rVV10": "none", "optB88-vdW": "none", "RPBE": "225 °C", "agreement": "The functionals disagree on whether there is one.", "rev-vdW-DF2, if every adsorbate crowds every other": "none", "rev-vdW-DF2, if the steps whose tops weren't found have no barrier": "none", "rev-vdW-DF2, if a metal atom can join or leave the film with one halogen, as at a kink": "none", "self-limited growth, without the window's other conditions": {"rev-vdW-DF2": "50 to 400 °C", "r²SCAN+rVV10": "125 to 400 °C", "RPBE": "125 to 225 °C"}}}